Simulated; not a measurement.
{"reaction": "GaMeF2 → GaMeF + F", "what": "Loss of F from difluoro(methyl)gallium as a radical, in the gas", "ligands": {"Me": "methyl"}, "about": "Each species is calculated as one uncharged molecule in vacuum, in its lowest form found, whatever its form in a real solid, liquid or vapour. Molecules are chosen to fill series, and some have never been made.", "series": ["Loss of F from MMeF2 as a radical, in the gas", "Loss of X from GaMeX2 as a radical, in the gas", "Loss of F from GaF2Z as a radical, in the gas", "Loss of F from GaFₙMe₃₋ₙ as a radical, in the gas"], "method": {"program": "The DFT code, in Gaussian basis sets, with all electrons and scalar relativity (X2C).", "structures": "Shapes, conformers and spins were searched with the learned potential OrbMol-v2. The lowest few of each spin were then relaxed in PBE0-D3(BJ), which also gave the harmonic vibrations. That used x2c-TZVPPall on C and H, and the energies' basis on other atoms.", "energies": "Single points on those structures, each with a search for lower electronic states, in x2c-TZVPPall (quadruple zeta from K on) with added diffuse functions, and with no counterpoise correction. Open shells are unrestricted, and so is a singlet where that lowers it. Each species has the spin that is lowest in ωB97M-V, which is the main method. ωB97M(2) is a double hybrid.", "CCSD(T)": "On restricted Hartree–Fock orbitals, in x2c-TZVPPall, plus MP2's change on going to x2c-QZVPPall with added diffuse functions. Hf to Hg instead have cc-pwCVTZ-PP and cc-pwCVQZ-PP, with core potentials. The valence is correlated, with any shells just under it, and the rest is frozen. It isn't extrapolated to a complete basis.", "thermal_terms": "An ideal gas at 1 bar, of rigid rotors with PBE0-D3(BJ)'s unscaled harmonic vibrations. The entropy of modes under about 100 cm⁻¹ is damped by Grimme's formula. Only one conformer counts, so entropies and free energies of floppy molecules are rough. All the methods share these terms, and the spin–orbit shift.", "charges_and_bond_orders": "Intrinsic charges and spin populations come from the DFT code's own form of intrinsic atomic orbitals, and bond orders are Wiberg–Mayer indices in similar orbitals.", "spin_orbit_coupling": "Only degenerate radicals' first-order lowering is counted, from their PBE0 orbitals, or for a free atom from the DFT code's built-in PBE atom."}, "check_against_measurements": "This reaction counts as unchecked, as the check had too few cases like it. On 36 measured main-group bond enthalpies (nearly all to H, halogens or alkyls, and none of them to Ga or In), ωB97M-V is off by a mean of 10 kJ/mol (3.1%), and passes the marks that were set beforehand.", "check_of_the_search": "Of 139 random reactions that were searched again, with 2.5 times the effort and other random starts, 0 of 263 species and 2 of 32 saddles came out over 4 kJ/mol lower. The largest fall in a barrier was 41 kJ/mol (13%). The reaction enthalpies moved by a mean of 0.1 kJ/mol (0.04%). That leaves out 1 whose repeat hadn't ended.", "products_less_reactants": {"enthalpy_at_298_K_kJ_per_mol": {"ωB97M-V": 531.2, "PBE0-D3(BJ)": 519.2, "r²SCAN-D4": 527.3, "ωB97M(2)": 535.2, "CCSD(T)": 539.4}, "agreement": "The 5 values agree on its sign. They span 20 kJ/mol, or 4% of ωB97M-V's.", "its_parts_kJ_per_mol": {"ωB97M-V electronic energy": 538.6, "spin–orbit shift": -1.7, "PBE0-D3(BJ) zero-point energy": -9.2, "heating to 298 K": 3.4}, "PBE0-D3(BJ)_entropy_at_298_K_J_per_mol_K": 139, "ωB97M-V_Gibbs_energy_at_1_bar_kJ_per_mol": {"298 K": 490, "500 K": 461, "700 K": 432}, "D3(BJ)_dispersion's_part_of_PBE0's_value_kJ_per_mol": 0.9}, "the_broken_bond_in_PBE0-D3(BJ)": {"ligand": "F", "distances_Å": {"Ga–F": 1.74}, "bond_order": 0.7, "relaxed_force_constant_N_per_m": 413, "ligand's_intrinsic_charge_e": -0.56, "ligand's_Bader_charge_e": -0.73, "electronic_energy_to_part_the_unrelaxed_fragments_kJ_per_mol": 535, "their_relaxation_afterwards_kJ_per_mol": {"the rest": -9, "the ligand": 0}}, "ceilings_on_the_rate": {"method": "A rough ceiling, as no path was searched: the equilibrium constant, times the rate at which the two products would rejoin if every collision of hard spheres 5 Å across did so, and at most kT/h. A barrier to rejoining, a change of spin or the need to line up makes the real rate lower, perhaps by powers of ten. It's the forward rate alone, in the high-pressure limit, so a small molecule at a reactor's pressure can be far slower, and a surface far faster. The rates aren't checked against measurements, and an error of 10 kJ/mol changes one 8-fold at 300 °C. The methods share their entropies, whose error can be tenfold too, and isn't in the spread.", "200 °C": {"log10_of_the_rate_per_s": {"ωB97M-V": -41.3, "PBE0-D3(BJ)": -40.0, "r²SCAN-D4": -40.9, "ωB97M(2)": -41.8, "CCSD(T)": -42.2}, "spread_across_methods_in_powers_of_ten": 2.2, "in_ωB97M-V": {"set_by": "the products' parting", "ΔH_kJ_per_mol": 532, "log10_of_the_prefactor_of_exp(−ΔH/RT)_per_s": 17.4}}, "300 °C": {"log10_of_the_rate_per_s": {"ωB97M-V": -31.1, "PBE0-D3(BJ)": -30.0, "r²SCAN-D4": -30.8, "ωB97M(2)": -31.5, "CCSD(T)": -31.9}, "spread_across_methods_in_powers_of_ten": 1.8, "in_ωB97M-V": {"set_by": "the products' parting", "ΔH_kJ_per_mol": 532, "log10_of_the_prefactor_of_exp(−ΔH/RT)_per_s": 17.4}}, "400 °C": {"log10_of_the_rate_per_s": {"ωB97M-V": -23.9, "PBE0-D3(BJ)": -23.0, "r²SCAN-D4": -23.6, "ωB97M(2)": -24.3, "CCSD(T)": -24.6}, "spread_across_methods_in_powers_of_ten": 1.6, "in_ωB97M-V": {"set_by": "the products' parting", "ΔH_kJ_per_mol": 532, "log10_of_the_prefactor_of_exp(−ΔH/RT)_per_s": 17.4}}}, "species": [{"species": "GaMeF2", "name": "difluoro(methyl)gallium", "formula": "CH3F2Ga", "spin": "singlet", "starts_relaxed": {"by the learned potential": 24, "by DFT, until clearly higher": 3}, "in_PBE0-D3(BJ)": {"bonds_to_the_centre": [{"ligand": "Me", "count": 1, "distances_Å": {"Ga–C": 1.922}, "bond_order": 0.91, "relaxed_force_constant_N_per_m": 259, "ligand's_intrinsic_charge_e": -0.24}, {"ligand": "F", "count": 2, "distances_Å": {"Ga–F": 1.74}, "bond_order": 0.7, "relaxed_force_constant_N_per_m": 413, "ligand's_intrinsic_charge_e": -0.56}], "angles_degrees": {"C–Ga–F": [125], "F–Ga–F": [110]}, "centre's_charge_e": {"intrinsic": 1.36, "Bader": 1.75}, "dipole_moment_D": 3.67, "highest_filled_level_eV": -9.67, "orbital_gap_eV": 8.56, "zero_point_energy_kJ_per_mol": 105.4, "entropy_at_298_K_J_per_mol_K": 327, "strongest_harmonic_infrared_bands_[cm⁻¹,km/mol]": [[175, 22], [205, 31], [696, 198], [759, 33], [789, 40]], "atoms_Å": "Ga 0.000 0.000 0.000; C 0.247 0.294 1.883; H 1.243 -0.041 2.174; H 0.132 1.350 2.117; H -0.487 -0.289 2.439; F 0.061 -1.558 -0.772; F -0.314 1.242 -1.177"}}, {"species": "GaMeF", "name": "fluoro(methyl)gallium", "formula": "CH3FGa", "spin": "doublet", "⟨S²⟩_in_ωB97M-V": 0.755, "starts_relaxed": {"by the learned potential": 24, "by DFT, until clearly higher": 3}, "in_PBE0-D3(BJ)": {"bonds_to_the_centre": [{"ligand": "Me", "count": 1, "distances_Å": {"Ga–C": 2.0}, "bond_order": 0.92, "relaxed_force_constant_N_per_m": 162, "ligand's_intrinsic_charge_e": -0.22}, {"ligand": "F", "count": 1, "distances_Å": {"Ga–F": 1.771}, "bond_order": 0.72, "relaxed_force_constant_N_per_m": 347, "ligand's_intrinsic_charge_e": -0.57}], "angles_degrees": {"C–Ga–F": [113]}, "centre's_charge_e": {"intrinsic": 0.8, "Bader": 1.04}, "centre's_intrinsic_spin_population": 0.68, "dipole_moment_D": 2.78, "highest_filled_level_eV": -6.09, "orbital_gap_eV": 3.17, "zero_point_energy_kJ_per_mol": 96.1, "entropy_at_298_K_J_per_mol_K": 307, "strongest_harmonic_infrared_bands_[cm⁻¹,km/mol]": [[155, 8], [482, 8], [630, 107], [725, 23], [1436, 5]], "atoms_Å": "Ga 0.000 0.000 0.000; C -0.823 0.374 -1.784; H -1.903 0.309 -1.649; H -0.485 -0.416 -2.456; H -0.535 1.353 -2.158; F -0.454 -1.587 0.642"}}, {"species": "F", "name": "fluorine atom", "formula": "F", "smiles": "[F]", "spin": "doublet", "⟨S²⟩_in_ωB97M-V": 0.752}], "run_times": ["search over shapes, conformers and spins, with the learned potential OrbMol-v2, 2 runs (6 to 7 atoms): 16 to 19 s each on 4 vCPUs (AMD EPYC, Intel Xeon).", "PBE0-D3(BJ) relaxations and vibrations, in the DFT code, 3 runs (1 to 7 atoms): 4 to 136 s each on 4 vCPUs (AMD EPYC).", "single points in four functionals, with PBE0's charges and bond orders, in the DFT code, 3 runs (1 to 7 atoms): 3 to 55 s each on 4 vCPUs (AMD EPYC).", "CCSD(T) in a triple-zeta basis, and MP2 in a quadruple-zeta one, in the DFT code, 2 runs (6 to 7 atoms): 25 to 35 s each on 8 vCPUs (AMD EPYC).", "CCSD(T) in a triple-zeta basis, and MP2 in a quadruple-zeta one, in the DFT code (1 atoms): 4 s on 4 vCPUs (AMD EPYC).", "PBE0-D3(BJ) single points of the two unrelaxed fragments, in the DFT code (6 atoms): 7 s on 4 vCPUs (AMD EPYC)."]}